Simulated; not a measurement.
{"formula": "(NH4)2Nd2(CO3)(C2O4)3·2H2O", "space_group": "P-1", "property": "orbital make-up of the electronic states", "method": {"name": "r²SCAN+rVV10, with Löwdin's projections of the states", "program": "our DFT code", "known_error": "In our tests on 61 crystals, our DFT code and VASP agreed within 0.05 eV on a centre and 1 point on a share nine times in ten, but another choice of orbitals often changes a share by 10 to 60% of itself, and typically moves a centre by 0.1 eV, or by 0.3 for an early metal's d and 0.7 for a metal's p."}, "notes": ["Our DFT code projects the states on free atoms' orbitals, made orthogonal by Löwdin's method, and our own script averages over energy, so counts and shares are approximate.", "A shell's centre is the mean energy of the middle 80% of its filled states, over all its element's atoms, and its marks are the means around their 10% and 90% points. Its count includes its share of the bonds, so a formally empty shell has one too.", "Energies are from the valence-band top, and states are counted down to −12 eV. A shell may have gaps between its marks, so its centre is a mean and needn't be a level. Weight in a distant band can pull a mark far out, and the centre too.", "The shares of the highest filled and the lowest empty state are means over any states that are degenerate with them. Those within 0.3 eV can differ, since a flatter band nearby can outweigh that state.", "The rest of the states lies in shells that aren't named, such as most elements' outer s, or in no orbital, as between the atoms. Most metals' empty p shells aren't projected on, so their neighbours' counts and shares take in part of that weight.", "The d shell of Nd is wide enough to take in part of the neighbours' states, so its weight in the filled states can be too high.", "The remaining notes are on the crystal's structure and ground state.", "Nd is calculated as trivalent, with its 4f electrons held in the core, so their moment and levels are left out. Its PAW file is pslibrary's, regenerated with an added f projector that was set by agreement with VASP.", "The gap in r²SCAN+rVV10 is usually too narrow, but the 4f levels that are left out, above all Pr's and Tb's, can really lie inside a wide gap, and make the real one narrower still."], "caution": "Some of these results are doubtful; see the notes after them.", "structure": {"cell": {"a": 8.555, "b": 9.357, "c": 10.322, "alpha": 73.89, "beta": 88.14, "gamma": 81.32}, "sites": [["N", "2i", 0.2018, 0.3597, 0.3391], ["N", "2i", 0.2771, 0.7856, 0.8527], ["H", "2i", 0.1287, 0.6674, 0.3115], ["H", "2i", 0.1441, 0.761, 0.1684], ["H", "2i", 0.1523, 0.2718, 0.3231], ["H", "2i", 0.1814, 0.4531, 0.2579], ["H", "2i", 0.1543, 0.3861, 0.4237], ["H", "2i", 0.1947, 0.7738, 0.7877], ["H", "2i", 0.2372, 0.8758, 0.8903], ["H", "2i", 0.2991, 0.6878, 0.9318], ["H", "2i", 0.3226, 0.329, 0.3523], ["H", "2i", 0.3741, 0.4286, 0.0497], ["H", "2i", 0.3809, 0.8047, 0.8024], ["H", "2i", 0.4292, 0.5299, 0.1294], ["Nd", "2i", 0.1959, 0.3044, 0.8199], ["Nd", "2i", 0.3513, 0.899, 0.4103], ["C", "2i", 0.01, 0.9332, 0.5643], ["C", "2i", 0.009, 0.573, 0.9441], ["C", "2i", 0.2634, 0.5643, 0.5457], ["C", "2i", 0.2795, 0.0155, 0.0814], ["C", "2i", 0.3092, 0.133, 0.6359], ["C", "2i", 0.3665, 0.1386, 0.1084], ["C", "2i", 0.3867, 0.5765, 0.6473], ["O", "2i", 0.051, 0.3048, 0.0353], ["O", "2i", 0.0868, 0.6811, 0.2202], ["O", "2i", 0.0827, 0.5574, 0.8404], ["O", "2i", 0.1052, 0.0796, 0.3566], ["O", "2i", 0.1384, 0.846, 0.5802], ["O", "2i", 0.1641, 0.1464, 0.6628], ["O", "2i", 0.1709, 0.4699, 0.5843], ["O", "2i", 0.2287, 0.0383, 0.9634], ["O", "2i", 0.2682, 0.6509, 0.4284], ["O", "2i", 0.2689, 0.9023, 0.1781], ["O", "2i", 0.3412, 0.5217, 0.075], ["O", "2i", 0.3888, 0.2464, 0.0085], ["O", "2i", 0.3732, 0.0654, 0.5493], ["O", "2i", 0.3989, 0.48, 0.7595], ["O", "2i", 0.4056, 0.1905, 0.6959], ["O", "2i", 0.4114, 0.1217, 0.2268], ["O", "2i", 0.4649, 0.684, 0.6079]], "relaxed_in": "r²SCAN+rVV10", "starting_structure": "a calculated one from the Materials Project"}, "values": {"filled_shells": {"N 2p": {"electrons_per_atom": 4.2, "centre_eV": -7.38, "lower_mark_eV": -7.9, "upper_mark_eV": -5.3}, "H 1s": {"electrons_per_atom": 0.4, "centre_eV": -7.42, "lower_mark_eV": -7.9, "upper_mark_eV": -5.6}, "Nd 5d": {"electrons_per_atom": 1.2, "centre_eV": -3.86, "lower_mark_eV": -7.4, "upper_mark_eV": -1.0}, "C 2p": {"electrons_per_atom": 1.8, "centre_eV": -6.34, "lower_mark_eV": -10.8, "upper_mark_eV": -3.1}, "O 2p": {"electrons_per_atom": 4.7, "centre_eV": -3.33, "lower_mark_eV": -7.1, "upper_mark_eV": -0.8}}, "shares_within_0.3_eV_of_the_valence_band_top_percent": {"O 2p": 80, "C 2p": 10, "Nd 5d": 1, "the rest": 9}, "shares_within_0.3_eV_of_the_conduction_band_bottom_percent": {"C 2p": 47, "O 2p": 46, "Nd 5d": 2, "H 1s": 1, "the rest": 4}, "shares_of_the_highest_filled_state_percent": {"O 2p": 81, "C 2p": 10, "Nd 5d": 1, "the rest": 9}, "shares_of_the_lowest_empty_state_percent": {"C 2p": 45, "O 2p": 43, "Nd 5d": 3, "H 1s": 3, "the rest": 6}}, "ground_state": {"method": "r²SCAN+rVV10", "program": "our DFT code", "energy_above_hull_meV_per_atom": 29, "magnetic_order_without_4f_moments": "none"}, "notes_on_the_results": {"notes": ["What a shell has below the lowest energy that is counted, as in the 2s bands of N, O and F, is left out, so its count can be short. That limit may run through a band here, so the marks and centres of C 2p may depend on it."]}, "run_times": {"this_property": ["Our DFT code, r²SCAN+rVV10 single point with density of states (80 atoms, 3×3×3 k-mesh, 294-point k-mesh for the density of states): 11 min on 16 vCPUs (Intel Xeon)."]}}